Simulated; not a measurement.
{"material": "W(110) on Ta₂C(0001) (anti-CdI₂ structure)", "family": "metal films on conducting carbides and nitrides", "design": {"metal": "W(110)", "substrate": "Ta2C(0001)"}, "interface": "W(110) on Ta₂C(0001) (anti-CdI₂ structure)", "metal_structure": "bcc", "model": "A clean film on a clean face, at 0 K. It is strained to a common cell with at least six of its atoms to a layer, and never to a smaller one or a multiple of that, even where the two lattices match, so it usually meets the face at many different sites. The work of adhesion is the work to part them, or twice the metal's surface energy if that is less. The contact angle follows from it by the Young–Dupré equation.", "method": "r²SCAN+rVV10 with PAW at 450 eV, in the DFT code. The learned potential PET-MAD searched for the face's reconstruction and the film's placing, and DFT relaxed the lowest that it found, with the ceramic's lower half held and the film's outer layers rigid. There is no dipole correction. Each material's crystal and surface energy, and an insulator's band edges, were calculated once beforehand, and aren't among this design's timed runs.", "check_against_measurements": {"summary": "The work of adhesion was compared with published wetting, mostly read at second hand (Samsonov 1980, Xiao 1996, Nicholas 1998, Frage 2002, and others). Nearly all is of liquid drops, whose works were divided by 0.78, the median ratio of the liquids' measured tensions to the calculated surface energies. Only six pairs on these crystals were scored, too few for a verdict. Changes between Ag, Cu, Co and Ni on TiN were 0.89 J/m² off, against 1.68 for predicting none. The one change of substrate was 2.7 J/m² off, against a single doubtful angle for Co on ZrN, so the least change is supported only for a change of metal. On TiN and TiC, Ag, Cu, Co and Sn came out 0.5 to 1.2 J/m² too high. Pairs that reacted in the laboratory or were disputed were left out, though some are allowed here, such as Co on TiC. The angle was not scored, and the height is unchecked. Those six are all on the rock salt structure. Two that were found later, Cu on Mo₂C and Ag on Ti₂SnC, were missed by 0.1 and 0.2 J/m². The second was calculated to wet fully, so its value is just twice silver's surface energy. The other structures are unchecked, as are films of Sb, Bi and compounds.", "properties": {"work of adhesion": {"bar": "missed, with an error in a change of 1.30 J/m² where at most 0.45 was allowed, on 4 independent changes where 8 were needed", "least_change_taken_as_resolved": "1.5 J/m²"}}}, "work_of_adhesion_J_per_m2": 5.92, "work_to_part_J_per_m2": 5.92, "work_to_part_before_sides_relax_J_per_m2": 6.16, "work_to_part_by_PET_MAD_J_per_m2": 5.51, "given_back_as_sides_relax_J_per_m2": {"film": 0.12, "ceramic": 0.12}, "contact_angle_degrees": 59, "metal_surface_energy_J_per_m2": 3.91, "ceramic_surface_energy_mean_of_both_faces_J_per_m2": 3.41, "first_layer_above_highest_ceramic_atom_angstrom": 2.41, "first_layer_to_nearest_ceramic_atom": {"W–Ta": {"least_angstrom": 2.64, "mean_angstrom": 2.75, "film_atoms": 6, "film_atoms_near_the_least": 6, "near_means_within_angstrom": 0.35}, "W–C": {"least_angstrom": 3.76, "mean_angstrom": 3.88, "film_atoms": 6, "film_atoms_near_the_least": 6, "near_means_within_angstrom": 0.35}}, "in_the_top_angstrom_of_a_cell_of_the_bare_face": "1 Ta", "area_angstrom2": 41.7, "film_principal_strains": [0.0018, -0.0185], "angle_as_laid_between_film_shortest_in_plane_bond_and_face_shortest_repeat_degrees": 19.1, "k_mesh": [5, 3, 1], "crystals": ["Ta₂C is indexed in P-3m1, with a = 3.103 Å, c = 4.933 Å, as DFT relaxed it. It started from the Crystallography Open Database's entry 8101059, which PET-MAD relaxed first."], "structure_relaxed_by_PET_MAD": {"cell_angstrom": [[-4.654, 2.687, 0.0], [-1.551, -8.061, 0.0], [0.0, 0.0, 27.622]], "elements": ["Ta", "Ta", "Ta", "Ta", "Ta", "C", "C", "C", "C", "C", "Ta", "Ta", "Ta", "Ta", "Ta", "Ta", "Ta", "Ta", "Ta", "Ta", "C", "C", "C", "C", "C", "Ta", "Ta", "Ta", "Ta", "Ta", "W", "W", "W", "W", "W", "W", "W", "W", "W", "W", "W", "W", "W", "W", "W", "W", "W", "W", "W", "W", "W", "W", "W", "W"], "positions_angstrom": [[-4.653, -4.479, 5.5], [-3.101, -1.792, 5.5], [-1.55, -4.479, 5.5], [-3.101, -7.166, 5.5], [-4.653, 0.895, 5.5], [-3.102, -5.375, 6.71], [-1.551, -2.688, 6.71], [-4.654, -2.688, 6.71], [-4.654, 2.687, 6.71], [-3.102, -0.0, 6.71], [-1.551, -6.27, 7.956], [-4.654, -0.896, 7.956], [-3.103, -3.583, 7.956], [-3.103, 1.791, 7.956], [-1.551, -0.896, 7.956], [-4.663, -4.476, 10.39], [-3.097, -1.804, 10.399], [-1.545, -4.463, 10.395], [-1.56, 0.897, 10.388], [-4.643, 0.898, 10.41], [-3.126, -5.375, 11.605], [-1.559, -2.715, 11.67], [-4.658, -2.662, 11.646], [0.008, 0.021, 11.658], [-3.068, -0.004, 11.641], [-1.576, -6.215, 12.854], [-4.592, -0.841, 12.925], [-3.177, -3.639, 12.913], [-3.096, 1.789, 12.964], [-1.501, -0.94, 12.876], [-6.115, -7.002, 15.351], [-5.511, -4.365, 15.351], [-6.645, -9.785, 15.402], [-8.467, -5.63, 15.39], [-7.849, -2.992, 15.355], [-8.858, -8.272, 15.416], [-7.502, -7.676, 17.642], [-6.985, -5.0, 17.645], [-6.468, -2.326, 17.634], [-5.189, -9.017, 17.653], [-4.659, -6.338, 17.632], [-4.13, -3.667, 17.65], [-6.083, -7.014, 19.887], [-5.566, -4.326, 19.887], [-6.6, -9.701, 19.887], [-8.41, -5.67, 19.887], [-7.893, -2.983, 19.887], [-8.927, -8.357, 19.887], [-7.505, -7.685, 22.122], [-6.988, -4.998, 22.122], [-6.471, -2.311, 22.122], [-5.178, -9.029, 22.122], [-4.661, -6.342, 22.122], [-4.144, -3.655, 22.122]]}, "structure_relaxed_by_DFT": {"cell_angstrom": [[-4.654, 2.687, 0.0], [-1.551, -8.061, 0.0], [0.0, 0.0, 27.622]], "elements": ["Ta", "Ta", "Ta", "Ta", "Ta", "C", "C", "C", "C", "C", "Ta", "Ta", "Ta", "Ta", "Ta", "Ta", "Ta", "Ta", "Ta", "Ta", "C", "C", "C", "C", "C", "Ta", "Ta", "Ta", "Ta", "Ta", "W", "W", "W", "W", "W", "W", "W", "W", "W", "W", "W", "W", "W", "W", "W", "W", "W", "W", "W", "W", "W", "W", "W", "W"], "positions_angstrom": [[-4.653, -4.479, 5.5], [-3.101, -1.792, 5.5], [-1.55, -4.479, 5.5], [-3.101, -7.166, 5.5], [-4.653, 0.895, 5.5], [-3.102, -5.375, 6.71], [-1.551, -2.688, 6.71], [-4.654, -2.688, 6.71], [-4.654, 2.687, 6.71], [-3.102, -0.0, 6.71], [-1.551, -6.27, 7.956], [-4.654, -0.896, 7.956], [-3.103, -3.583, 7.956], [-3.103, 1.791, 7.956], [-1.551, -0.896, 7.956], [-4.67, -4.472, 10.42], [-3.105, -1.797, 10.426], [-1.556, -4.461, 10.42], [-1.558, 0.896, 10.415], [-4.651, 0.901, 10.427], [-3.133, -5.377, 11.62], [-1.562, -2.715, 11.682], [-4.669, -2.66, 11.65], [0.0, 0.029, 11.666], [-3.071, -0.003, 11.649], [-1.59, -6.207, 12.888], [-4.597, -0.84, 12.927], [-3.198, -3.639, 12.925], [-3.108, 1.785, 12.964], [-1.499, -0.942, 12.901], [-6.133, -7.01, 15.355], [-5.497, -4.372, 15.356], [-6.642, -9.776, 15.396], [-8.471, -5.631, 15.382], [-7.842, -2.998, 15.364], [-8.87, -8.294, 15.413], [-7.504, -7.682, 17.631], [-6.983, -5.002, 17.635], [-6.461, -2.321, 17.624], [-5.184, -9.015, 17.636], [-4.658, -6.34, 17.619], [-4.132, -3.669, 17.633], [-6.08, -7.015, 19.88], [-5.563, -4.328, 19.88], [-6.597, -9.702, 19.88], [-8.407, -5.671, 19.88], [-7.89, -2.984, 19.88], [-8.924, -8.358, 19.88], [-7.502, -7.687, 22.115], [-6.985, -4.999, 22.115], [-6.468, -2.312, 22.115], [-5.175, -9.03, 22.115], [-4.658, -6.343, 22.115], [-4.14, -3.656, 22.115]]}, "run_times": ["search of a film's placings with PET-MAD (54 atoms): 31 s on 16 vCPUs (AMD EPYC).", "r²SCAN+rVV10 relaxation of a slab, 5 runs (24 to 54 atoms): 21 to 98 s each on 16 vCPUs (Intel Xeon)."]}